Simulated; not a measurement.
{"formula": "SnSe", "space_group": "Cmcm", "property": "point defect", "of": {"defect": "Li on Sn's site"}, "method": {"name": "DD-RSH-CAM supercell at one k-point, with the atoms held where r²SCAN+rVV10 left them after a search in PBEsol, and corrected for its size", "program": "VASP 6.6.1, with our DFT code for the band gap and the permittivities, and pydefect 0.10.1 for the correction", "known_error": "Four deep acceptors' levels were 0.4 to 1.2 eV deeper than measured."}, "notes": ["Charges from +1 to −1 were calculated, in a supercell of 48 atoms whose images lie 11.8 Å apart. There, at one mean-value k-point, away from Γ, VASP relaxed eight defect structures with PBEsol, and then, with r²SCAN+rVV10, the best at each charge that the defect held. A relaxation stops, often at its first step in the second functional, once it is predicted to gain under 4 meV more in the first or 8 meV in the second, and that gain is counted. One that runs out of steps may have up to 50 meV left. The size correction (after Kumagai and Oba) uses a static permittivity taken as 21 to over 200 by axis. In our DFT code's perturbation theory with r²SCAN a polar vibration is imaginary, at 68i cm⁻¹, so the crystal has no static permittivity of its own, and that vibration is taken as real and very soft.", "Only the nearest neighbours are listed, so longer bonds may be left out.", "A shallow level's depth isn't the hybrid's own, since the model takes its mass and permittivity from the study in r²SCAN.", "The remaining notes are on the crystal's structure and ground state.", "A real form can lie above another if it is made at high pressure or temperature. DFT can also misrank two forms, as r²SCAN puts rutile above anatase, and hcp Co above bcc."], "caution": "Some of these results are doubtful; see the notes after them.", "values": {"host_band_gap_eV": 0.33, "stable_charges": [0, -1], "transition_levels": [{"charges": "0/-1", "above_valence_band_eV": 0.0, "below_conduction_band_eV": 0.33, "kind": "shallow acceptor"}]}, "structure": {"cell": {"a": 4.249, "b": 11.787, "c": 4.224}, "sites": [["Sn", "4c", 0, 0.1252, 0.25], ["Se", "4c", 0, 0.3547, 0.25]], "relaxed_in": "r²SCAN+rVV10", "starting_structure": "a measured one from the Crystallography Open Database"}, "ground_state": {"method": "r²SCAN+rVV10", "program": "our DFT code", "energy_above_hull_meV_per_atom": 20, "magnetic_order": "none"}, "notes_on_the_results": {"notes": ["By its imaginary polar vibration the perfect crystal would distort at 0 K, and these numbers are for the undistorted form.", "VASP then ran DD-RSH-CAM on two of the defect's structures and on the perfect cell, with the atoms held. Those are the states that were stable in r²SCAN or might become so, and the hybrid hasn't tested any other charge. The valence-band top is the perfect cell's highest level, moved by r²SCAN's step from its k-point to the true top, and the gap of 0.3 eV is DD-RSH-CAM's by our DFT code. These values leave out spin–orbit coupling, which narrows the ground state's gap by 0.03 eV. DD-RSH-CAM's share of exact exchange falls from 100% at short range to 5% at long range, which is the inverse of the crystal's electronic permittivity, and is half way between at 0.4 Å.", "As the Fermi level rises through the gap, the defect's charge goes from 0 to −1. (0/−1) is shallow: no deeper state of its hole was found, and a hydrogen-like model with a calculated band mass of 0.13 free-electron masses binds it by under 0.01 eV. No positive state was found to be stable in the gap.", "Counting from the valence-band top, the study from r²SCAN+rVV10's energies, in HSE06's gap of 0.5 eV, has (0/−1) shallow, under 0.01 eV from the valence-band top by a hydrogen-like model.", "At a charge of −1, it has 3 Se at 2.51 to 2.61 Å, where Sn had 5 Se at 2.70 to 3.01 Å (of which 2 Se are now 3.40 Å away), and lies 0.4 Å off the site.", "In DD-RSH-CAM some of the charge is in a band at a charge of 0, so that state is left out.", "These further numbers aren't settled. A state at a charge of 0 isn't counted, since some of the charge is in a band. If it is counted, then by DD-RSH-CAM's own states, at 0 and −1, (0/−1) lies 0.24 eV inside the valence band. The energy of so spread a hole depends on the cell. At its one k-point, the perfect crystal's highest filled level lies 0.35 eV below the valence-band top, and the hole gains up to 0.09 eV by exchange with itself.", "The remaining notes are on the crystal's structure and ground state.", "The crystal lies 20 meV per atom above another structure of this formula, one from the Materials Project in space group Pnma.", "In r²SCAN+rVV10, a gap as narrow as this crystal's is often half the real one, or less."]}, "run_times": {"this_property": ["Our DFT code, r²SCAN DFPT permittivity and Born charges with their ground state (4 atoms, 420 k-points, 990-point k-mesh for the density and further k-points of its own for the field's response): 55 s on 16 vCPUs (AMD EPYC).", "Our DFT code, RPA@r²SCAN dielectric matrix at one q-point with its ground state (4 atoms, 6 k-points, 949 empty bands, 150 eV screening cutoff): 12 s on 16 vCPUs (Intel Xeon).", "Our DFT code, DD-RSH-CAM single point (4 atoms, 189 k-points): 60 s on 16 vCPUs (Intel Xeon).", "Our DFT code, DD-RSH-CAM's screened stand-in single point with band energies, 3 runs (4 atoms, 189 k-points): from 48 s (bands at 8 k-points) to 70 s (bands at 9 k-points) on 16 vCPUs (AMD EPYC), summing to 3.1 min.", "Our DFT code, r²SCAN single point, 2 runs (4 atoms): 4 s (120 k-points) and 7 s (420 k-points) on 4 vCPUs (AMD EPYC).", "Our DFT code, r²SCAN single point with band energies, 4 runs (4 atoms): from 5 s (192 k-points, bands at 4 k-points) to 7 s (216 k-points, bands at 24 k-points) on 4 vCPUs, summing to 26 s.", "Our DFT code, HSE06 single point with band energies (4 atoms, 189 k-points, bands at 10 k-points): 85 s on 16 vCPUs (Intel Xeon).", "Our DFT code, r²SCAN DFPT Γ-point phonons, permittivity and Born charges with their ground state (4 atoms, 420 k-points, 990-point k-mesh for the density and further k-points of its own for the field's response): 53 s on 16 vCPUs (AMD EPYC).", "pydefect, finite-size charge corrections, 8 runs: 3 to 4 s each on 4 vCPUs (AMD EPYC), summing to 25 s.", "Its runs, timed or not, include those on the perfect crystal, and the semilocal search for the defect's structures."]}}